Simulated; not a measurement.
{"formula": "CrMnRhSi", "space_group": "F-43m", "property": "plasma frequency and Fermi velocity", "method": {"name": "r²SCAN", "program": "The DFT code and BoltzTraP2 26.3.1", "known_error": "In our tests on 28 metals, its plasma frequencies missed the measured ones by 13% in the median and were mostly too high, most of all in the magnets Fe and FeSn, at 1.7 and 2.6 times the measured."}, "notes": ["BoltzTraP2 interpolated the bands from 145 irreducible k-points. The sums over the Fermi surface are at 300 K, without spin–orbit coupling. The plasma frequency is Drude's, unscreened. All electrons are taken to have one mean free path λ, which isn't calculated. Correlations that make electrons heavier are left out.", "These are the figures of the magnetic order that is given, and can change much with that order.", "The remaining notes are on the crystal's structure and ground state.", "r²SCAN puts the magnetic metals Cr, Fe and Co too low in energy beside many of their compounds, so one that has been made can seem unstable, most of all where that element is among its competing phases.", "r²SCAN can give a metal moments that are too large, or that the real one lacks, and can choose the wrong order."], "structure": {"cell": {"a": 5.887}, "sites": [["Cr", "4a", 0, 0, 0], ["Mn", "4c", 0.25, 0.25, 0.25], ["Rh", "4b", 0.5, 0.5, 0.5], ["Si", "4d", 0.75, 0.75, 0.75]], "relaxed_in": "r²SCAN", "starting_structure": "a calculated one from the Open Quantum Materials Database"}, "values": {"plasma_frequency_eV": 1.28, "rms_fermi_velocity_1e5_m_per_s": 1.37, "resistivity_times_mean_free_path_1e-16_ohm_m2": 52.0, "spin_polarisation_of_current_percent": 97}, "ground_state": {"method": "r²SCAN", "program": "dft", "energy_above_hull_meV_per_atom": 62, "magnetic_order": "ferrimagnetic"}, "notes_on_the_results": {"notes": ["The mean plasma frequency is 1.27 eV for the majority spin and 0.16 eV for the minority spin, which add in squares. In these sums the two spins have 0.42 and 0.01 states per eV and atom, with root-mean-square velocities of 1.37 and 1.04 × 10⁵ m/s. With one relaxation time, the current's spin polarisation is 97%, in favour of the majority spin."]}, "run_times": {"this_property": ["r²SCAN single point with band energies, 3 runs (4 atoms, 16×16×16 k-mesh, spin-polarised): from 18 s (bands at 145 k-points) to 30 s (bands at 320 k-points) on 4 vCPUs (AMD EPYC), summing to 69 s.", "BoltzTraP2, band interpolation and Boltzmann transport, 2 runs (4 atoms, 10 bands): 6 s (56 irreducible k-points) and 8 s (145 irreducible k-points) on 4 vCPUs (AMD EPYC).", "Together these used 5.5 vCPU-minutes."]}}